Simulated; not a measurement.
{"formula": "CsLiPbCl4", "space_group": "P2_1/m", "property": "refractive index and optical absorption", "method": {"name": "r²SCAN+rVV10 by independent particles, moved to HSE06's gap, without excitons, local fields, phonons or spin–orbit coupling", "program": "dft", "known_error": "In our tests on 54 crystals with direct gaps over 1.2 eV, it missed the refractive index measured below the gap by 3% on average, while Abbe numbers were about a quarter too high, and absorption near the edge was often only half the measured."}, "notes": ["If p, d or f levels of Pb form a band edge, spin–orbit coupling mixes them, which can brighten a weak or forbidden transition, though not one that parity forbids, and can shrink the spread between polarisations.", "The onsets share the error of HSE06's gap. In our tests on ten halides of Tl or Pb, HSE06 without spin–orbit coupling missed the measured gap by 0.3 eV on average, either way.", "If this is a halide perovskite, its gap with the coupling is far too narrow: in our tests by 0.5 eV with germanium, and in static cubic cells by 1.1 to 2.1 with tin and 1.5 with lead.", "Coordinates of k are in the reciprocal axes of the conventional cell.", "The remaining notes are on the crystal's structure and ground state.", "Without spin–orbit coupling, the gap in r²SCAN+rVV10 of a halide of Tl or Pb is typically about 10% too narrow.", "With spin–orbit coupling a gap in r²SCAN+rVV10 is usually too narrow, so it needn't be nearer the real one than the gap without."], "caution": "Some of these results are doubtful; see the notes after them.", "values": {"refractive_index_at_long_wavelengths": 1.84, "electronic_permittivity": 3.4, "refractive_index_at_589_nm": 1.89, "refractive_index_at_589_nm_by_polarisation": {"along b": 1.85, "nearly perpendicular to the bc plane": 1.88, "at 8° from c": 1.93}, "birefringence_at_long_wavelengths": 0.07, "birefringence_at_589_nm": 0.075, "abbe_number": 27, "onset_of_direct_absorption_at_1_per_μm_eV": 5.06, "onset_above_band_gap_eV": 0.11, "onset_of_direct_absorption_at_10_per_μm_eV": 5.18, "direct_absorption_at_589_nm_per_μm": 0, "efficiency_of_an_ideal_solar_cell_0.5_μm_thick_by_direct_absorption_percent": 0.0}, "structure": {"cell": {"a": 6.44, "b": 6.975, "c": 10.015, "beta": 118.51}, "sites": [["Cs", "2e", 0.1533, 0.25, 0.4314], ["Li", "2e", 0.6666, 0.25, 0.8074], ["Pb", "2e", 0.2755, 0.25, 0.9568], ["Cl", "2e", 0.841, 0.25, 0.6557], ["Cl", "2e", 0.9347, 0.25, 0.0596], ["Cl", "4f", 0.4196, 0.5062, 0.781]], "relaxed_in": "r²SCAN+rVV10", "starting_structure": "a calculated one from the Alexandria database"}, "ground_state": {"method": "r²SCAN+rVV10", "program": "dft", "energy_above_hull_meV_per_atom": 25, "magnetic_order": "none"}, "notes_on_the_results": {"notes": ["Every transition is moved up by 0.61 eV, which makes the least direct gap 5.06 eV, as in HSE06. The band gap in HSE06 is 4.95 eV, and without phonons nothing is absorbed between the two.", "The transition across r²SCAN+rVV10's least direct gap, at a point near k = (0.5, 0.3, 0), is weak: its Kane energy 2|p|²/m is 0.32 eV, as a mean over polarisations. The first transition at that point whose mean Kane energy is 1 eV or more lies 0.62 eV higher.", "Some polarisation reaches 1 per μm at 5.06 eV, and at 5.20 eV all of them do, a spread of 0.14 eV. The first polarisation lies along b and the last at 42° from c, 90° apart.", "Up to 12 eV, the mean ε₂, smoothed by 0.1 eV, has peaks of 5.5 at 6.7 eV and 2.9 at 10.1 eV.", "Spin–orbit coupling, which is left out, narrows the least direct gap by 0.62 eV, and may move the onsets by as much.", "The remaining notes are on the crystal's structure and ground state.", "The crystal's relaxation moved far from the starting structure."]}, "run_times": {"this_property": ["HSE06 single point with band energies (14 atoms, 18 k-points, bands at 9 k-points): 17 s on 16 vCPUs (Intel Xeon).", "r²SCAN+rVV10 single point with independent-particle optics (14 atoms, 40 k-points, 125 bands, k·p interpolation between the k-points): 72 s on 4 vCPUs (Intel Xeon).", "r²SCAN+rVV10 single point with independent-particle optics (14 atoms, 40 k-points, 1 k-point for the optics, 35 empty bands): 34 s on 4 vCPUs (Intel Xeon).", "Together these used 12 vCPU-minutes."]}}